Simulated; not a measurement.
{"formula": "BaMgBiSb", "space_group": "I4/mmm", "property": "optical response and colour of a metal", "method": {"name": "r²SCAN+rVV10", "program": "dft", "known_error": "In our tests on 21 metals, its reflectance near 633 nm missed the measured one by 4 percentage points in the median, but by 19 to 28 in copper, TiN and AuAl₂, and in an earlier test by 38 in VN."}, "notes": ["The spectrum is that of independent particles, without local fields or spin–orbit coupling. The free electrons' damping isn't calculated, but taken as 0.1 eV. The transitions between bands are smeared by 0.1 eV, and their lifetimes, which would smooth peaks and dips, are left out.", "A reflectance is a flat surface's at normal incidence, and the colour is that of its mirror reflection in daylight. They and ε are means over polarisations. The film is free-standing and has that mean ε, and the sunlight is AM1.5G. The sphere is far smaller than the wavelength, and a value for a range is a mean over photon energy. The dip is the lowest clear local minimum from 390 to 750 nm, and its place is only rough.", "The lowest plasmon is taken as the first energy at which ε₁ rises through zero with an ε₂ under 2, or under 5 if that zero is sharp. The strongest peak of energy loss can lie far higher."], "caution": "The crystal's structure or ground state is in some doubt; see the notes after the results.", "values": {"unscreened_plasma_energy_of_free_electrons_eV": 3.24, "least_unscreened_plasma_energy_over_polarisations_eV": 0.17, "polarisation_of_plasmon_and_onset": "across c", "lowest_plasmon_eV": 1.67, "interband_onset_eV": null, "width_of_clear_window_above_plasmon_eV": 0.0, "reflectance_percent": {"450 nm": 41, "550 nm": 29, "633 nm": 23, "650 nm": 22}, "permittivity_at_633_nm": {"ε1": 7.8, "ε2": 3.1}, "dip_in_reflectance": {"wavelength_nm": 700, "reflectance_percent": 19}, "interband_ε2": {"0.5 eV": 6.5, "0.75 eV": 8.4, "1 eV": 3.4, "1.25 eV": 2.2, "1.5 eV": 2.3, "2 eV": 3.2, "3 eV": 13, "5 eV": 8.2}, "colour_CIELAB": {"L*": 60, "a*": 0, "b*": -15, "C*": 15}, "sunlight_absorbed_by_an_opaque_piece_percent": 56, "daylight_through_a_10_nm_film_percent": 57, "width_of_hyperbolic_range_eV": 1.2, "absorption_of_a_small_sphere_in_water_um2_per_um3": {"400 to 700 nm": 7.8, "700 to 1350 nm": 15}, "mean_interband_ε2_from_800_to_2500_nm": 4.5}, "structure": {"cell": {"a": 4.59, "c": 25.017}, "sites": [["Ba", "4e", 0, 0, 0.1095], ["Mg", "4d", 0, 0.5, 0.25], ["Bi", "4e", 0, 0, 0.3234], ["Sb", "4c", 0, 0.5, 0]], "relaxed_in": "r²SCAN+rVV10", "starting_structure": "a calculated one from the Open Quantum Materials Database"}, "ground_state": {"method": "r²SCAN+rVV10", "program": "dft", "energy_above_hull_meV_per_atom": 85, "magnetic_order": "none"}, "notes_on_the_results": {"notes": ["The free electrons' plasma energy is 3.24 eV (4.0 across c and 0.2 along c). The plasmon is given for light polarised across c, where the crystal conducts best. With the transitions between bands, the lowest plasmon lies at 1.67 eV, where that polarisation's ε₁ rises through zero and ε₂, with the free electrons' part, is 2.3. With such a loss a zero counts only if its width is under a fifth of its energy, and this one's width is 0.27 eV, which depends on the assumed damping. By axis, the lowest plasmons are: 1.67 eV across c and none under 8 eV (a zero at 4.01 eV is too damped) along c.", "Up to 8 eV, the mean ε₂ of the transitions between bands has a local peak of 17 at 3.6 eV. For light polarised across c, the ε₂ of the transitions between bands is already over 1 at 0.3 eV, the lowest energy that is looked at, so no onset is given. It is over 1 at the plasmon, so no clear window, in which it would stay under 1, opens there.", "At 633 nm, by axis, ε is 4.5 + 2.8i across c and 14 + 3.9i along c. Depending on the polarisation, it reflects 17% across c and 35% along c, a contrast of 18 points.", "Between 0.5 and 5 eV, a small sphere of it in water absorbs with its most prominent peak at 1.48 eV, where its cross-section for each volume is 38 μm² per μm³ and ε is −3.3 + 2.8i for the polarisation that absorbs most. By 5 eV that cross-section has risen further, to 70. The sphere's plasmon needs ε₁ near −3.5 and a small ε₂.", "From 0.3 eV, the lowest energy that is looked at, to 1.50 eV the crystal is hyperbolic: ε₁ is negative for one polarisation and positive for another, and in both larger in size than ε₂. The loss matters least at 0.48 eV, where ε is −104 + 24i across c and 11 + 0.16i along c. Its upper end is set by the negative ε₁, and just beyond it ε is −2.7 + 2.7i across c.", "The remaining notes are on the crystal's structure and ground state.", "The crystal lies 85 meV per atom above another structure of this formula, one from OQMD in space group I4/mmm too but with its atoms arranged differently.", "Spin–orbit coupling takes the ground state's density of states at the Fermi level from 0.18 to 0.10 per eV per atom."]}, "run_times": {"this_property": ["r²SCAN+rVV10 single point with independent-particle optics (8 atoms, 256 k-points, 128-point k-mesh for the optics, 132 bands, k·p interpolation between the k-points): 2.5 min on 4 vCPUs (Intel Xeon)."]}}